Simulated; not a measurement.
{"formula": "K5CuSb2", "space_group": "R-3m", "property": "lattice thermal conductivity", "of": {"temperature_K": 600}, "method": {"name": "the phonons' Boltzmann equation with three-phonon, four-phonon and isotope scattering, and wave-like tunnelling between branches, on forces from r²SCAN+rVV10", "program": "The DFT code, phono3py 4.13 and FourPhonon 1.3, with our own scripts for the force constants", "known_error": "In our tests near 300 K, some in PBEsol, crystals that were too anharmonic for this method or had imaginary modes came out at 0.3 to 4 times the measured value."}, "notes": ["The crystal is taken as perfectly ordered, and any mixing of its elements on one kind of site, as in a solid solution, would usually lower the conductivity, and greatly if their masses differ widely.", "An element's sites are numbered in the order in which the structure lists them.", "Wavevectors q are in the reciprocal axes of the conventional cell.", "The values leave out spin–orbit coupling.", "The remaining notes are on the crystal's structure and ground state.", "The gap in r²SCAN+rVV10 is typically 20 to 30% too narrow, by our tests.", "With spin–orbit coupling a gap in r²SCAN+rVV10 is usually too narrow, so it needn't be nearer the real one than the gap without."], "caution": "Some of these results are doubtful; see the notes after them.", "values": {"conductivity_W_per_m_K": null}, "structure": {"cell": {"a": 5.892, "c": 27.878}, "sites": [["K", "3a", 0, 0, 0], ["K", "6c", 0, 0, 0.1364], ["K", "6c", 0, 0, 0.2834], ["Cu", "3b", 0, 0, 0.5], ["Sb", "6c", 0, 0, 0.4114]], "relaxed_in": "r²SCAN+rVV10", "starting_structure": "a calculated one from the Materials Project"}, "ground_state": {"method": "r²SCAN+rVV10", "program": "dft", "energy_above_hull_meV_per_atom": 4, "magnetic_order": "none"}, "notes_on_the_results": {"notes": ["The conductivity isn't settled, since in displacements as large as thermal motion's at 600 K the cubic forces are 41.3% of the harmonic ones, and we trust force constants of the lattice at rest only up to 30%. The fitted force constants give no imaginary phonon.", "Its phonons' widths are on average 18.2% of their frequencies, counting none as over 100%, where we trust this perturbation theory only up to 8%. Without four-phonon scattering, whose calculated rates are unsure once they are so high, the mean width would be 10.4%. The solution itself came to 0.34 W/(m K), as a mean over directions. That and the figures below may be far off, and count as no values. In our tests, crystals that were too anharmonic mostly came out at 0.4 to 0.9 times their measured conductivities, but CuI at 4 times. The force constants were fitted to the forces in 108 randomly displaced supercells, with Born charges found by perturbation theory with r²SCAN.", "By direction, the solution came to 0.32 W/(m K) in the plane of a and b, and 0.37 along c.", "The heat capacity is 1.18 MJ/(m³ K). In displacements as large as classical thermal motion's, the cubic forces are 41% of the harmonic ones. The strongest bonds set that figure, which says little of a loosely held atom. Over all the modes, most of which carry little heat, the phonons' widths are on average 18.2% of their frequencies, and would be 10.4% without four-phonon scattering. Four-phonon collisions make 35% of the scattering of those that carry the heat.", "Half of the heat is carried by phonons below 31 cm⁻¹, and nine tenths below 82, in a spectrum that reaches 255 and whose widest gap runs from 154 to 248. Half is carried by free paths of over 2.1 nm, in modes that hold 1.5% of the heat capacity. Half is carried by phonons that are faster than 1.8 km/s, and half by those that live longer than 1.1 ps. These medians follow whichever modes still carry the heat, so more scattering can raise them.", "By frequency, in steps of 20 cm⁻¹ from zero, the shares of the heat are 35, 28, 16, 10, 5 and 4%, with 2% above 120. By branch, counted from the lowest at each wavevector, the first 6 carry 23, 21, 22, 6, 4 and 5%, and the other 18 together 19%.", "These are the 8 modes with the largest shares of the heat on this mesh of 1,521 wavevectors, each with its number of equivalent wavevectors, its frequency, speed and lifetime, and their joint share: branch 3 at q = (1/13, 0, 0), ×6, 17 cm⁻¹, 3.4 km/s, 5.1 ps, 4.3%; branch 3 at q = (0, 0, 1/3), ×2, 16 cm⁻¹, 4.0 km/s, 8.2 ps, 2.7%; branch 3 at q = (0, 1/13, 1/3), ×6, 17 cm⁻¹, 2.8 km/s, 5.7 ps, 2.6%; branch 2 at q = (0, 1/13, 2/3), ×6, 16 cm⁻¹, 3.1 km/s, 3.4 ps, 1.6%; branch 1 at q = (0, 2/13, 1/3), ×6, 19 cm⁻¹, 3.4 km/s, 2.8 ps, 1.5%; branch 2 at q = (2/13, 0, 1/3), ×6, 17 cm⁻¹, 3.2 km/s, 3.0 ps, 1.4%; branch 2 at q = (1/13, 0, 1/3), ×6, 15 cm⁻¹, 2.9 km/s, 2.7 ps, 1.4%; branch 1 at q = (1/13, 0, 1/3), ×6, 8 cm⁻¹, 1.9 km/s, 6.8 ps, 1.4%. The modes nearest Γ also stand for the longer waves that the mesh misses, so their shares, and those of the lowest frequencies, depend on the mesh. The four-phonon rates are sampled at random, so the lifetime and share of a mode that is scattered mostly that way can be far off.", "It would be 30% higher without four-phonon scattering, the same with one isotope of each element, and the same by relaxation times, which treat every collision as resisting the flow. Tunnelling between modes gives 55% of it, or 0.18 W/(m K), which is left out of the shares of the heat above. Our own correction for the longest sound waves, which phono3py's mesh samples poorly, gives 4% of the conductivity. In grains of 100 nm, whose walls scatter every phonon, it is 0.33 W/(m K), or 97% as much. That includes 0.18 W/(m K) of tunnelling, which was calculated again with the walls' scattering added to the modes' widths. Of the heat in those grains, tunnelling aside, half is carried below 31 cm⁻¹ and nine tenths below 83, and the lowest three branches carry 64%. With tunnelling, the conductivity within such a grain is 0.31 W/(m K) along a, 0.31 along b and 0.36 along c. Tunnelling isn't calculated again for the mean values without four-phonon scattering and with one isotope of each element, but is held at 0.18 W/(m K).", "By the fitted force constants, the lowest optical mode at Γ is 38 cm⁻¹, moving the atoms mostly perpendicular to c, with 81% of its kinetic energy on Sb and 19% on K (13% on K3); and the lowest mode of the waves that double the cell, at q = (0, 0, 3/2), is 10 cm⁻¹, moving the atoms mostly perpendicular to c, with 63% of its kinetic energy on Sb and 37% on K (21% on K3 and 12% on K1). Under 40 cm⁻¹ the fit can be off by tens of cm⁻¹, and can hide a weak instability. A mode can be low because its atoms are heavy, so these shares needn't show which atom is held most loosely.", "At 600 K its phonons are strongly damped. Heat then also shifts their frequencies, which is left out, and can change the value by a third or more.", "In its harmonic spectrum, by frozen waves, a mode at Γ or on the zone's boundary is too soft, beside the calculation's noise, to be sure of its frequency or that it's real.", "The remaining notes are on the crystal's structure and ground state.", "An estimate puts this formula's other structure higher. It rests on a stored DFT result in the DFT code's r²SCAN, shifted by a fit to the scale of the DFT code's r²SCAN+rVV10. Only the shift depends on a structure that a learned potential relaxed."]}, "run_times": {"this_property": ["Drawing of randomly displaced supercells: 1 s on 4 vCPUs (AMD EPYC).", "r²SCAN+rVV10 single point, 96 runs: from 6 s (32 atoms, 2×2×2 k-mesh) to 19 s (40 atoms, 2×2×2 k-mesh) on 16 vCPUs (AMD EPYC), summing to 18 min.", "r²SCAN+rVV10 single point, 16 runs (24 atoms): from 13 s (2×2×2 k-mesh) to 28 s (9 k-points) on 4 vCPUs (AMD EPYC), summing to 5.0 min.", "r²SCAN DFPT permittivity and Born charges with their ground state (8 atoms, 108 k-points, further k-points of its own for the field's response): 21 s on 16 vCPUs (AMD EPYC).", "phono3py and FourPhonon, phonon Boltzmann transport with three-phonon scattering and randomly sampled four-phonon processes, after a fit of force constants to given forces (8 atoms, 1,521 three-phonon q-points): 3.7 min on 16 vCPUs (AMD EPYC).", "Together these used 6.2 vCPU-hours."]}}